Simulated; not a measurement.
{"material": "AlN with In on 8.33% of the cation sites and Lu on 8.33% of the cation sites, stress-free", "wanted": "its permittivity, stiffness and piezoelectric constants", "series": ["AlN with 4 X on cation sites and 4 Lu on cation sites, in a cell of 48 formula units, stress-free: the element X changes", "AlN with 4 In on cation sites and 4 X on cation sites, in a cell of 48 formula units, stress-free: the element X changes", "AlN with n In on cation sites and n Lu on cation sites, in a cell of 48 formula units, stress-free: the number n changes"], "method": "Plane-wave PAW DFT in our DFT code, at 0 K, in a neutral periodic cell of 48 formula units, Al40In4Lu4N48, with a smooth cutoff centred at 570 eV (510 in HSE06). Structures were searched with the learned potential PET-MAD, and relaxed on the forces of r²SCAN+rVV10. The cations are in one fixed quasi-random arrangement. The cell's a and c are relaxed, and it keeps its hexagonal shape. Values in r²SCAN, PBEsol, LDA and HSE06 are each relaxed again in that functional, on its own lattice. Gaps are between the last filled and the first empty level on four k-points that include Γ, after a search for lower electronic states. Optical permittivities and Born charges are by perturbation theory, on k-points that our DFT code refines. The ions' harmonic response, the stiffness and the Berry phases are by finite differences on the k-point (¼, ¼, ¼), and in HSE06 on those four points.", "definitions": "Permittivities are relative and at fixed strain, stiffnesses are at fixed field, and piezoelectric constants are the proper ones. All are those of one domain, with no part from moving walls, hopping defects or a change of phase. Axis 3 is c, from a cation to the anion that it bonds along c, and the tensors are averaged about it. d33f = e33/C33 and e31f = e31 − e33·C13/C33 are a clamped film's, kt² = e33²/(e33² + ε₀·ε33·C33), and the sound speed is the longitudinal one at open circuit. The effective polar frequency is that at which one vibration with all the Born charges' strength would give the ions' part of the permittivity. The shifts are means along axis 3, for a field or a strain along it, and linearity is tested only there. Coordinations are Hoppe's effective ones.", "known_errors": ["Mean errors of r²SCAN+rVV10 against measurements at room temperature, with marks that were set beforehand: undoped wurtzites' stiffness, 5% on 15 values (mark 10%); undoped wurtzites' piezoelectric constants, 17% on 6 values (mark 20%); undoped wurtzites' static permittivity, 8% on 5 values (mark 15%); AlScN's stiffness, 5% on 14 values (mark 10%) and 8% on 6 changes with doping (mark 50%); AlScN's piezoelectric constants e, 10% on 11 values (mark 20%) and 22% on 2 changes with doping (mark 50%); AlScN's piezoelectric constants d, 13% on 7 values (mark 30%); d33 in wurtzite alloys other than AlScN, 57% on 4 values (mark 30%), which misses; their gain in d33, 37% on 6 changes with doping (mark 50%); AlN alloys' coupling, 36% on 7 values (mark 30%) and 65% on 2 changes with doping (mark 50%), which misses; AlN alloys' sound speed, 6% on 5 values (mark 7%) and 20% on 3 changes with doping (mark 50%); AlN alloys' static permittivity, 19% on 8 values (mark 20%); wurtzites' optical permittivity, 12% on 11 values (mark 10%) and 37% on 5 changes with doping (mark 50%), which misses.", "For AlN and its alloys alone, the sizes were off by these amounts: static permittivity −35 to +15% (9 values); constants e −13 to +24% (14 values); constants d −22 to +28% (9 values); coupling −4 to +94% (7 values); stiffness −16 to +14% (19 values); optical permittivity −6 to −3% (3 values).", "Most alloys' measured values are films' or resonators', and laboratories differ by up to about half, so that error may not all be the method's. Strained films, GaN's piezoelectric constants and hosts other than AlN, GaN and ZnO weren't checked against measurements.", "Against denser k-meshes, in three alloys, the semilocal permittivities, stiffnesses and e33 moved by 0.2% at most, and the shears' e by under 2%.", "In 8 polar cells VASP, along our DFT code's patterns of shifts, differed on average by 12.6% in the ions' part of ε33, 1.2% in e33 and 0.3% in C33.", "In 12 nitride alloys, the standard deviation between two or three quasi-random arrangements was 0 to 8% in e33, 1 to 12% in d33f and 0 to 5% in ε33."], "phases": {"wurtzite": {"static_permittivity_33": {"r²SCAN+rVV10": 10.17, "r²SCAN": 10.21, "PBEsol": 10.85, "LDA": 10.55, "HSE06": 10.13}, "static_permittivity_11": {"r²SCAN+rVV10": 8.51, "r²SCAN": 8.54, "PBEsol": 9.04, "LDA": 8.83, "HSE06": 8.43}, "optical_permittivity_33": {"r²SCAN+rVV10": 4.8, "r²SCAN": 4.79, "PBEsol": 5.25, "LDA": 5.15, "HSE06": 4.66}, "optical_permittivity_11": {"r²SCAN+rVV10": 4.62, "r²SCAN": 4.6, "PBEsol": 5.02, "LDA": 4.93, "HSE06": 4.48}, "e33_C_per_m2": {"r²SCAN+rVV10": 1.56, "r²SCAN": 1.51, "PBEsol": 1.61, "LDA": 1.67, "HSE06": 1.57}, "e31_C_per_m2": {"r²SCAN+rVV10": -0.62, "r²SCAN": -0.6, "PBEsol": -0.64, "LDA": -0.67, "HSE06": -0.62}, "e15_C_per_m2": {"r²SCAN+rVV10": -0.34, "r²SCAN": -0.32, "PBEsol": -0.35, "LDA": -0.37, "HSE06": -0.34}, "d33_pm_per_V": {"r²SCAN+rVV10": 6.7, "r²SCAN": 6.4, "PBEsol": 7.6, "LDA": 7.6, "HSE06": 6.8}, "d31_pm_per_V": {"r²SCAN+rVV10": -2.8, "r²SCAN": -2.7, "PBEsol": -3.2, "LDA": -3.2, "HSE06": -2.9}, "d15_pm_per_V": {"r²SCAN+rVV10": -3.3, "r²SCAN": -3.1, "PBEsol": -3.8, "LDA": -3.8, "HSE06": -3.3}, "d33f_pm_per_V": {"r²SCAN+rVV10": 4.75, "r²SCAN": 4.61, "PBEsol": 5.28, "LDA": 5.23, "HSE06": 4.82}, "e31f_C_per_m2": {"r²SCAN+rVV10": -1.16, "r²SCAN": -1.11, "PBEsol": -1.23, "LDA": -1.28, "HSE06": -1.17}, "thickness_coupling_kt2_percent": {"r²SCAN+rVV10": 7.6, "r²SCAN": 7.1, "PBEsol": 8.1, "LDA": 8.6, "HSE06": 7.8}, "C33_GPa": {"r²SCAN+rVV10": 329, "r²SCAN": 328, "PBEsol": 305, "LDA": 320, "HSE06": 326}, "C11_GPa": {"r²SCAN+rVV10": 349, "r²SCAN": 348, "PBEsol": 326, "LDA": 342, "HSE06": 348}, "C12_GPa": {"r²SCAN+rVV10": 139, "r²SCAN": 136, "PBEsol": 134, "LDA": 142, "HSE06": 138}, "C13_GPa": {"r²SCAN+rVV10": 113, "r²SCAN": 111, "PBEsol": 111, "LDA": 118, "HSE06": 113}, "C44_GPa": {"r²SCAN+rVV10": 103, "r²SCAN": 103, "PBEsol": 94, "LDA": 98, "HSE06": 104}, "sound_speed_along_c_km_per_s": {"r²SCAN+rVV10": 8.89, "r²SCAN": 8.88, "PBEsol": 8.61, "LDA": 8.73, "HSE06": 8.87}, "gap_eV": {"r²SCAN+rVV10": 3.71, "r²SCAN": 3.72, "PBEsol": 3.1, "LDA": 3.32, "HSE06": 4.5}, "lattice_constants_A": {"r²SCAN+rVV10": [3.188, 5.078], "r²SCAN": [3.193, 5.086], "PBEsol": [3.195, 5.085], "LDA": [3.17, 5.044], "HSE06": [3.192, 5.076]}, "what_explains_them_in_r²SCAN+rVV10": {"c_over_a": 1.593, "mean_u": 0.3832, "least_and_most_buckling_of_a_column_A": [0.34, 0.68], "volume_per_cation_site_A3": 22.35, "density_g_per_cm3": 4.505, "by_element": {"Al": {"coordination": 4.0, "bond_A": 1.902, "bader_charge_e": 2.49, "born_charge_11_33_e": [2.57, 2.7], "shift_against_N_pm_per_MV_per_cm": 0.22, "shift_against_N_pm_per_percent_of_strain": 0.84}, "In": {"coordination": 4.0, "bond_A": 2.124, "bader_charge_e": 1.55, "born_charge_11_33_e": [2.67, 2.9], "shift_against_N_pm_per_MV_per_cm": 0.31, "shift_against_N_pm_per_percent_of_strain": 1.76}, "Lu": {"coordination": 4.0, "bond_A": 2.141, "bader_charge_e": 1.92, "born_charge_11_33_e": [2.8, 3.17], "shift_against_N_pm_per_MV_per_cm": 0.33, "shift_against_N_pm_per_percent_of_strain": 2.22}, "N": {"coordination": 3.8, "bond_A": 1.92, "bader_charge_e": -2.37, "born_charge_11_33_e": [-2.6, -2.75]}}, "largest_shear_stress_that_the_held_shape_leaves_GPa": 0.2, "effective_polar_frequency_11_33_per_cm": [628, 565], "ions'_part_of_the_permittivity_33": {"linear": 5.37, "between fields of ±1 MV/cm": 5.36}, "with_the_ions_clamped": {"e33_C_per_m2": -0.5, "C33_GPa": 432}, "ions'_part_of_e33_C_per_m2": {"linear": 2.07, "between strains of ±0.5%": 2.07}}}}, "changes": {"from": "AlN, stress-free", "the wurtzite phase's static permittivity along c": {"r²SCAN+rVV10": 1.02, "r²SCAN": 1.04, "PBEsol": 1.06, "LDA": 1.02, "HSE06": 0.98, "methods_agree_on_the_sign": "yes"}, "the wurtzite phase's e33, in C/m²": {"r²SCAN+rVV10": 0.05, "r²SCAN": 0.05, "PBEsol": 0.02, "LDA": 0.03, "HSE06": 0.04, "methods_agree_on_the_sign": "yes"}, "the wurtzite phase's d33 with its plane clamped, in pm/V": {"r²SCAN+rVV10": 0.83, "r²SCAN": 0.8, "PBEsol": 0.8, "LDA": 0.8, "HSE06": 0.8, "methods_agree_on_the_sign": "yes"}, "the wurtzite phase's thickness coupling kt², in %": {"r²SCAN+rVV10": 0.8, "r²SCAN": 0.7, "PBEsol": 0.5, "LDA": 0.7, "HSE06": 0.7, "methods_agree_on_the_sign": "yes"}, "the wurtzite phase's C33, in GPa": {"r²SCAN+rVV10": -55, "r²SCAN": -56, "PBEsol": -49, "LDA": -51, "HSE06": -55, "methods_agree_on_the_sign": "yes"}}, "r²SCAN+rVV10_structure_of_the_wurtzite_phase": {"cell_A": [[9.565, 0.0, 0.0], [0.0, 11.045, 0.0], [0.0, 0.0, 10.155]], "fractional_positions": {"Al": "0.0017 0.0009 0.9997; 0.1636 0.2472 0.9991; 0.9983 0.1621 0.2488; 0.1623 0.4090 0.2466; 0.9946 0.0006 0.5004; 0.1581 0.2495 0.4986; 0.9985 0.1658 0.7494; 0.1596 0.4105 0.7544; 0.0064 0.5037 0.9957; 0.1584 0.7552 0.0018; 0.0033 0.6739 0.2489; 0.1601 0.9240 0.2466; 0.9961 0.4997 0.5060; 0.1585 0.7563 0.4997; 0.9972 0.6678 0.7496; 0.1596 0.9210 0.7538; 0.3294 0.0003 0.0003; 0.4999 0.2487 0.0041; 0.3301 0.1706 0.2456; 0.5059 0.4026 0.2481; 0.5062 0.2451 0.4953; 0.3301 0.1634 0.7531; 0.3301 0.4899 0.0105; 0.4998 0.7535 0.9976; 0.5007 0.9258 0.2528; 0.5053 0.7549 0.5074; 0.5008 0.9204 0.7507; 0.8344 0.2491 0.9953; 0.6701 0.1617 0.2545; 0.6734 0.9984 0.5008; 0.8339 0.2490 0.5056; 0.6685 0.1640 0.7459; 0.8381 0.4169 0.7527; 0.6653 0.4994 0.9972; 0.8412 0.7505 0.9961; 0.8401 0.9190 0.2534; 0.6742 0.4990 0.5089; 0.8353 0.7495 0.5061; 0.6733 0.6711 0.7518; 0.8378 0.9162 0.7467", "In": "0.3304 0.0029 0.4977; 0.5019 0.4077 0.7511; 0.3281 0.6709 0.7558; 0.6687 0.0002 0.0001", "Lu": "0.3288 0.6705 0.2349; 0.3318 0.4955 0.4856; 0.8412 0.4137 0.2467; 0.6687 0.6724 0.2483", "N": "0.9983 0.0035 0.1876; 0.1599 0.2459 0.1868; 0.9956 0.1640 0.4400; 0.1395 0.4070 0.4316; 0.9986 0.0035 0.6885; 0.1642 0.2467 0.6901; 0.9995 0.1653 0.9373; 0.1659 0.4121 0.9423; 0.0227 0.5147 0.1806; 0.1483 0.7676 0.1845; 0.9980 0.6644 0.4406; 0.1467 0.9147 0.4324; 0.0015 0.5008 0.6954; 0.1472 0.7623 0.6870; 0.0026 0.6664 0.9357; 0.1650 0.9187 0.9416; 0.3309 0.0046 0.1935; 0.5042 0.2389 0.1913; 0.3304 0.1875 0.4320; 0.5266 0.4060 0.4369; 0.3291 0.9980 0.7069; 0.4982 0.2271 0.6810; 0.3328 0.1676 0.9431; 0.4974 0.4148 0.9586; 0.3350 0.4739 0.2010; 0.5016 0.7752 0.1777; 0.3329 0.6888 0.4512; 0.5167 0.9134 0.4389; 0.3149 0.4904 0.6937; 0.5148 0.7587 0.6936; 0.3290 0.6622 0.9731; 0.4838 0.9124 0.9342; 0.6712 0.9989 0.2090; 0.8329 0.2306 0.1818; 0.6724 0.1632 0.4433; 0.8345 0.4152 0.4599; 0.6707 0.9986 0.6925; 0.8338 0.2503 0.6938; 0.6651 0.1829 0.9311; 0.8374 0.4182 0.9455; 0.6531 0.4920 0.1796; 0.8511 0.7613 0.1822; 0.6681 0.6652 0.4609; 0.8351 0.9131 0.4434; 0.6818 0.5074 0.6960; 0.8362 0.7515 0.6928; 0.6683 0.6686 0.9438; 0.8506 0.9103 0.9321"}}, "run_times": ["one phase's search with PET-MAD, and its r²SCAN+rVV10 relaxations in our DFT code, 2 runs (96 atoms): 111 to 151 s each on 8 vCPUs (AMD EPYC, Intel Xeon).", "r²SCAN+rVV10 relaxations and responses to fields and strains, for 1 phase, in our DFT code (96 atoms): 1,404 s on 16 vCPUs (Intel Xeon).", "the phases relaxed again in r²SCAN, in our DFT code, with steps from PET-MAD (96 atoms): 73 s on 8 vCPUs (Intel Xeon).", "r²SCAN relaxations and responses to fields and strains, for 1 phase, in our DFT code (96 atoms): 1,546 s on 16 vCPUs (Intel Xeon).", "the phases relaxed again in PBEsol, in our DFT code, with steps from PET-MAD (96 atoms): 42 s on 8 vCPUs (Intel Xeon).", "PBEsol relaxations and responses to fields and strains, for 1 phase, in our DFT code (96 atoms): 365 s on 16 vCPUs (AMD EPYC).", "the phases relaxed again in LDA, in our DFT code, with steps from PET-MAD (96 atoms): 76 s on 8 vCPUs (Intel Xeon).", "LDA relaxations and responses to fields and strains, for 1 phase, in our DFT code (96 atoms): 534 s on 16 vCPUs (Intel Xeon).", "HSE06 relaxations and responses to fields and strains, for 1 phase, in our DFT code (96 atoms): 5,770 s on 16 vCPUs (Intel Xeon)."]}